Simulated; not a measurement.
{"formula": "YPtZn", "space_group": "Pnma", "property": "Bader charges", "method": {"name": "r²SCAN, with Bader's analysis of the density", "program": "our DFT code", "known_error": "In our tests on over 100 crystals, our DFT code's and VASP's mean charges of an element differed by 0.01 e in the median, and by about 0.3 e at most, in perchlorates, where our DFT code's match a calculation with all the electrons."}, "notes": ["A Bader charge is not an oxidation state: in a salt it's usually smaller, and in an alloy it also counts how the atoms share the space.", "Our own script averages the atoms' charges, and gives any maximum of the density on a bond between two like atoms of a non-metal or metalloid to those atoms.", "Electrons between the atoms, as in an electride, count as an atom's unless the density has a maximum there.", "The values leave out spin–orbit coupling."], "caution": "The crystal's structure or ground state is in some doubt; see the notes after the results.", "values": {"mean_charges_e": {"Y": 1.75, "Pt": -1.81, "Zn": 0.06}, "mean_basin_volumes_Å3": {"Y": 15.0, "Pt": 27.6, "Zn": 15.5}}, "structure": {"cell": {"a": 6.933, "b": 4.144, "c": 8.091}, "sites": [["Y", "4c", 0.0389, 0.25, 0.1878], ["Pt", "4c", 0.2566, 0.25, 0.8823], ["Zn", "4c", 0.1412, 0.25, 0.5652]], "relaxed_in": "r²SCAN", "starting_structure": "a calculated one from the Materials Cloud three-dimensional crystals database, as copied in the data set Massive Atomic Diversity"}, "ground_state": {"method": "r²SCAN", "program": "our DFT code", "energy_above_hull_meV_per_atom": 0, "magnetic_order": "none"}, "notes_on_the_results": {"notes": ["The remaining notes are on the crystal's structure and ground state.", "Learned potentials relaxed some other structures of this formula and put them higher, and DFT didn't calculate them, so one may still be lower."]}, "run_times": {"this_property": ["Our DFT code, r²SCAN single point with Bader charges (12 atoms, 360 k-points): 30 s on 4 vCPUs (AMD EPYC)."]}}